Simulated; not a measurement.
{"formula": "Ag2ZnSiO4", "space_group": "I-4", "property": "pair of antisites", "of": {"defect": "Ag and Zn on each other's sites", "charge": 0}, "method": {"name": "r²SCAN supercell, relaxed in a fixed cell", "program": "dft", "known_error": "It wasn't checked against measurement; in our tests larger cells changed it by up to 0.52 eV, and may change it by more where the two atoms aren't neighbours or leave their sites."}, "notes": ["Two nearby atoms of unlike elements, from among Ag, Si and Zn, were exchanged in a supercell of 64 atoms that repeats every 10.0 Å, and all atoms were relaxed in the fixed cell.", "Only the neutral defect was calculated, though in a crystal with a gap a charged one may cost less.", "An element's sites are numbered in the order in which the structure lists them.", "The remaining notes are on the crystal's structure and ground state.", "r²SCAN puts Cu's and Ag's filled d levels too high, so such a compound's gap is typically 0.8 to 1.5 eV too narrow, and can close."], "values": {"energy_to_exchange_two_nearby_atoms_eV": 1.3}, "structure": {"cell": {"a": 4.996, "c": 8.272}, "sites": [["Ag", "2a", 0, 0, 0], ["Ag", "2c", 0, 0.5, 0.25], ["Zn", "2b", 0, 0, 0.5], ["Si", "2d", 0, 0.5, 0.75], ["O", "8g", 0.1519, 0.2773, 0.6376]], "relaxed_in": "r²SCAN", "starting_structure": "a calculated one from the Alexandria database"}, "ground_state": {"method": "r²SCAN", "program": "dft", "energy_above_hull_meV_per_atom": 14, "magnetic_order": "none"}, "notes_on_the_results": {"notes": ["The cheapest pair is Ag1–Zn (3.53 Å), whose exchange takes 1.30 eV.", "The mean distance to the atoms that were nearest to each site goes from 2.36 to 2.02 Å with Zn on Ag1's site (4 O) and from 1.95 to 2.26 Å with Ag on Zn's site (4 O, which end at 2.15 to 2.40 Å). The distances that shorten by 0.4 Å or more, to under 3.6 Å, are 2 Ag–Ag from 3.24 to 2.84 Å, 1 O–Zn from 2.36 to 1.95 Å, 1 Ag–Ag from 4.14 to 3.20 Å, 2 Ag–O from 3.64 to 3.22 Å, 1 O–Zn from 3.86 to 3.42 Å, 1 O–O from 3.70 to 3.10 Å and 5 more, which may include new bonds. In all, 1 Ag and 1 O move by 0.6 to 0.7 Å.", "The crystal's gap in r²SCAN is 0.89 eV, and the swap leaves 4.0 electrons in it, about 0.3 eV above the valence band.", "A learned potential (PET-OMat) gave DFT its first guesses, and found no other low minimum by pushing the atoms around this pair, leaving aside any in which it goes back. Also relaxed: Ag2–Zn (3.24 Å), 0.37 eV higher; Si–Zn (3.24 Å), 0.83 eV higher. Further pairs were relaxed only with that potential, which puts Ag1–Si (3.24 Å) and Ag2–Si (3.53 Å) higher, though it can misrank them."]}, "run_times": {"this_property": ["The learned potential PET-OMat, relaxations of a supercell with an antisite pair (64 atoms, 5 defect positions): 87 s on 16 vCPUs (AMD EPYC).", "r²SCAN relaxation in a fixed cell, 4 runs (64 atoms, 16 k-points): from 64 s (6 steps) to 1.9 min (7 steps) on 16 vCPUs (Intel Xeon), summing to 5.6 min.", "r²SCAN single point, 7 runs (64 atoms): from 26 s (16 k-points, spin-polarised) to 2.2 min (4×4×4 k-mesh) on 16 vCPUs, summing to 10 min.", "r²SCAN single point, 2 runs (8 atoms): 9 s (128 k-points) and 22 s (8×8×8 k-mesh) on 4 vCPUs (Intel Xeon).", "Together these used 4.6 vCPU-hours.", "Its runs, timed or not, include those on the perfect crystal."]}}